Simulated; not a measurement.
{"formula": "Hg5Se4S", "space_group": "R3m", "property": "shifts of the vibrations at Γ with pressure", "method": {"name": "harmonic modes at Γ, from force constants by displacements in r²SCAN+rVV10, in cells with 2% less and more volume, with the shape and atoms relaxed", "program": "The DFT code, with our own scripts for the modes and their slopes", "known_error": "In our only test on a metal, Sb, the slope was nearly twice the measured one, while in 14 insulators without moments, half of 62 measured slopes, all under 10 cm⁻¹ per GPa, were met within 0.4."}, "notes": ["A Grüneisen parameter is −d ln ν/d ln V, and a slope is that times the frequency over the bulk modulus, both at zero pressure and 0 K.", "Under 50 cm⁻¹ neither a Grüneisen parameter nor a slope counts as a value, since a small error in the forces can change them much.", "In our tests, two codes' Grüneisen parameters differed by up to 0.15 for lines above 170 cm⁻¹, and mostly by up to 0.4 for those from 90 to 150, and none under 90 was compared. For a line near 90 cm⁻¹ that pressure softens fast, they were −5.9 and −4.4.", "In our tests on 20 non-magnetic metals in r²SCAN, 1.5 times the k-points along each axis changed the highest line's Grüneisen parameter by 3% or less in 18, and by 10 and 14% in the other two.", "The k-points can move a metal's low modes far: in our tests a denser mesh raised one by half in one metal, and made a large imaginary one real in another.", "Wavevectors q are in the reciprocal axes of the conventional cell.", "The values leave out spin–orbit coupling."], "caution": "Some of these results are doubtful; see the notes after them.", "structure": {"cell": {"a": 4.307, "c": 52.844}, "sites": [["Hg", "3a", 0, 0, 0], ["Hg", "3a", 0, 0, 0.1977], ["Hg", "3a", 0, 0, 0.3956], ["Hg", "3a", 0, 0, 0.5987], ["Hg", "3a", 0, 0, 0.7966], ["Se", "3a", 0, 0, 0.1475], ["Se", "3a", 0, 0, 0.5485], ["Se", "3a", 0, 0, 0.7464], ["Se", "3a", 0, 0, 0.9495], ["S", "3a", 0, 0, 0.3473]], "relaxed_in": "r²SCAN+rVV10", "starting_structure": "a calculated one from the Alexandria database"}, "values": {"highest_mode_slope_cm-1_per_GPa": 6.5, "highest_mode_gruneisen_parameter": 1.42, "least_gruneisen_parameter_of_modes_from_50_cm-1": 0.8, "modes": [{"frequency_cm-1": 15, "symmetry": "E", "allowed_in": "Raman and infrared", "gruneisen_parameter": null, "slope_cm-1_per_GPa": null, "kinetic_energy_and_motion": "Hg 80%, Se 19%"}, {"frequency_cm-1": 16, "symmetry": "E", "allowed_in": "Raman and infrared", "gruneisen_parameter": null, "slope_cm-1_per_GPa": null, "kinetic_energy_and_motion": "Hg 79%, Se 21%"}, {"frequency_cm-1": 16, "symmetry": "E", "allowed_in": "Raman and infrared", "gruneisen_parameter": null, "slope_cm-1_per_GPa": null, "kinetic_energy_and_motion": "Hg 80%, Se 20%"}, {"frequency_cm-1": 18, "symmetry": "E", "allowed_in": "Raman and infrared", "gruneisen_parameter": null, "slope_cm-1_per_GPa": null, "kinetic_energy_and_motion": "Hg 88%"}, {"frequency_cm-1": 55, "symmetry": "A1", "allowed_in": "Raman and infrared", "gruneisen_parameter": 1.0, "slope_cm-1_per_GPa": 1.0, "kinetic_energy_and_motion": "Hg 81%, Se 19%"}, {"frequency_cm-1": 57, "symmetry": "A1", "allowed_in": "Raman and infrared", "gruneisen_parameter": 1.2, "slope_cm-1_per_GPa": 1.2, "kinetic_energy_and_motion": "Hg 85%"}, {"frequency_cm-1": 83, "symmetry": "A1", "allowed_in": "Raman and infrared", "gruneisen_parameter": 0.8, "slope_cm-1_per_GPa": 1.3, "kinetic_energy_and_motion": "Hg 94%"}, {"frequency_cm-1": 85, "symmetry": "A1", "allowed_in": "Raman and infrared", "gruneisen_parameter": 1.0, "slope_cm-1_per_GPa": 1.6, "kinetic_energy_and_motion": "Hg 95%"}, {"frequency_cm-1": 125, "symmetry": "E", "allowed_in": "Raman and infrared", "gruneisen_parameter": 2.4, "slope_cm-1_per_GPa": 5.5, "kinetic_energy_and_motion": "Se 70%, Hg 27%; stretches Hg–Se"}, {"frequency_cm-1": 127, "symmetry": "A1", "allowed_in": "Raman and infrared", "gruneisen_parameter": 2.5, "slope_cm-1_per_GPa": 5.8, "kinetic_energy_and_motion": "Se 69%, Hg 26%; stretches Hg–Se"}, {"frequency_cm-1": 135, "symmetry": "E", "allowed_in": "Raman and infrared", "gruneisen_parameter": 2.2, "slope_cm-1_per_GPa": 5.4, "kinetic_energy_and_motion": "Se 77%, Hg 23%; stretches Hg–Se"}, {"frequency_cm-1": 139, "symmetry": "E", "allowed_in": "Raman and infrared", "gruneisen_parameter": 2.2, "slope_cm-1_per_GPa": 5.7, "kinetic_energy_and_motion": "Se 75%, Hg 21%; stretches Hg–Se"}, {"frequency_cm-1": 147, "symmetry": "E", "allowed_in": "Raman and infrared", "gruneisen_parameter": 2.1, "slope_cm-1_per_GPa": 5.5, "kinetic_energy_and_motion": "Se 81%, Hg 19%; stretches Hg–Se"}, {"frequency_cm-1": 170, "symmetry": "A1", "allowed_in": "Raman and infrared", "gruneisen_parameter": 1.55, "slope_cm-1_per_GPa": 4.8, "kinetic_energy_and_motion": "Se 81%, Hg 19%; stretches Hg–Se"}, {"frequency_cm-1": 174, "symmetry": "A1", "allowed_in": "Raman and infrared", "gruneisen_parameter": 1.6, "slope_cm-1_per_GPa": 5.1, "kinetic_energy_and_motion": "Se 85%; stretches Hg–Se"}, {"frequency_cm-1": 179, "symmetry": "E", "allowed_in": "Raman and infrared", "gruneisen_parameter": 2.69, "slope_cm-1_per_GPa": 8.8, "kinetic_energy_and_motion": "S 83%; stretches Hg–S"}, {"frequency_cm-1": 180, "symmetry": "A1", "allowed_in": "Raman and infrared", "gruneisen_parameter": 1.64, "slope_cm-1_per_GPa": 5.4, "kinetic_energy_and_motion": "Se 94%; stretches Hg–Se"}, {"frequency_cm-1": 251, "symmetry": "A1", "allowed_in": "Raman and infrared", "gruneisen_parameter": 1.42, "slope_cm-1_per_GPa": 6.5, "kinetic_energy_and_motion": "S 88%; stretches Hg–S"}], "bulk_modulus_GPa": 55, "percent_change_of_axes_for_1_percent_of_volume": {"a": 0.34, "c": 0.32}}, "ground_state": {"method": "r²SCAN+rVV10", "program": "dft", "energy_above_hull_meV_per_atom": 32, "magnetic_order": "none"}, "notes_on_the_results": {"notes": ["If it's really a metal, free electrons largely hide the infrared lines.", "The lowest frequency is too near zero to tell whether the crystal would distort, since for such a vibration a real one under 20 cm⁻¹ can't be told from an imaginary one.", "Its harmonic spectrum, by frozen waves, leaves it unsettled whether any mode is imaginary. The lowest came out at 4i cm⁻¹ at q = (0, 1/2, 1).", "The remaining notes are on the crystal's structure and ground state.", "The ground state's bands, in r²SCAN+rVV10, touch or overlap only slightly, and that functional can close a real gap."]}, "run_times": {"this_property": ["r²SCAN+rVV10 relaxation in a fixed cell, 5 runs (10 atoms, 361 k-points): from 15 s (1 step) to 30 s (5 steps) on 16 vCPUs (AMD EPYC), summing to 1.8 min.", "r²SCAN+rVV10 finite-difference Γ-point phonons with their ground state, 3 runs (10 atoms, 361 k-points): 11 to 13 min each on 16 vCPUs (AMD EPYC), summing to 37 min.", "Together these used 10 vCPU-hours."]}}